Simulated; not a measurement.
{"material": "amorphous SiO₂/largely crystalline HfO₂ with an oxide layer of 75% P and 25% Pr", "family": "dipole layers between amorphous silica and largely crystalline hafnia", "design": {"dopant": "P", "codopant": "Pr", "share": 25}, "added_cations_1e14_per_cm2": {"P": 5.44, "Pr": 1.81}, "method": "Learned potentials made this structure. NEP89 quenched the two films, and PET-MAD relaxed them, and then, with every mass set to 25 u, melted the middle of the stack at 5000 K, held it at 3200 K for 4.5 ps, cooled it to 1400 K in 9 ps and then to 100 K, and relaxed it. r²SCAN in our DFT code at 500 eV (PAW, Γ point, dipole correction) then relaxed it for up to 12 steps, towards 0.12 eV/Å. Atoms tagged 0 stayed where the potentials put them, and those tagged 2 moved as one body. The undoped stacks' and crystalline oxides' values were calculated beforehand in our DFT code, with the same PAW files. A threshold shift is the vacuum step of a blank, which is the same stack with a layer of HfO₂, less this stack's. The learned potential is poor for open 4f shells, so it melted La in place of Pr, and only the DFT relaxation tells the two apart. There Pr is trivalent, with its 4f electrons held in the core, so their levels are left out of the gap. In trials with P alone, no chain of bonds joined the silica to the hafnia in 3 of 16 cells. The shift of such a cell is that of two separate faces with the oxide between them, and not of a bonded gate stack.", "check_against_measurements": "This method missed its check: for six elements, differences between mean shifts were 0.32 V off, where 0.25 was allowed and predicting no change gives 0.44. That supports a large change's direction, and not its size. The other quantities are unchecked. No measured shift was compared for P. No measured shift was compared for Pr.", "limits": "There is no silicon channel, gate metal or fixed charge, and the layer was put at the interface by hand. The potentials have no explicit long-range electrostatics. PET-MAD's energies favour large dipoles more than r²SCAN's do, so it probably exaggerates differences between layers. The slab's free faces can set its gap. The melt's height is fixed by an assumed volume for each oxide, which the added thickness mostly repeats.", "note": "This is one small glass. Its step scatters from glass to glass by 0.6 to 1.2 V, depending on the layer, so only the mean of many is a prediction. A state's shares are as our DFT code divides it among the atoms, and another division would give other shares.", "caution": "Some of these results are doubtful; see the notes after them.", "zero_of_the_shifts": "The blank only adds HfO₂ to HfO₂, which should shift nothing, yet its vacuum step lies 0.26 ± 0.05 V from that of the stack with no layer, for an unknown cause. So the zero of these shifts is unsure by about that much, and those from the blank were mostly more negative than the measured ones.", "threshold_shift_of_all_cells_V": {"mean": -0.481, "standard_error": 0.098, "cells": 127, "mean_from_the_stack_with_no_layer": -0.208}, "r2SCAN": {"vacuum_step_hafnia_less_silica_eV": -2.607, "slab_gap_eV": 2.51, "highest_filled_state_shares": {"O": 0.94, "Si": 0.05, "Hf": 0.0, "Pr": 0.01, "P": 0.0}, "lowest_empty_state_shares": {"O": 0.39, "Si": 0.0, "Hf": 0.61, "Pr": 0.0, "P": 0.0}, "threshold_shift_V": 1.063, "largest_force_left_eV_per_angstrom": 0.218, "dopants": {"P": {"effective_coordination_number": 3.87, "oxygen_bond_angstrom": 1.536, "share_of_its_oxygens_on_Si": 0.25, "share_of_its_oxygens_on_Hf": 0.5}, "Pr": {"effective_coordination_number": 5.5, "oxygen_bond_angstrom": 2.389, "share_of_its_oxygens_on_Si": 0.23, "share_of_its_oxygens_on_Hf": 0.38}}, "Si_O_Si_bridges": 42, "oxygens_on_one_Si": 11, "O_O_bonds": 0}, "structure_from_the_learned_potentials": {"cell_angstrom": [10.5, 10.5, 30.0], "elements": "O Si Si Si O O O Si O O O O O O O Si O O Si Si O O Si O O Si O O Si O Si O Si O Si O O O Si O O O O O Si Si O O O Si O O O O Si O O Si O O O O O Si O Si O Si Si Si O O O O O Hf O Hf O O Hf Hf Hf Hf Hf O O O Hf O O O O Hf O Hf O O O O O O O O O O O O O Hf O Hf Hf O Hf Hf O O O O Hf Hf O O O Hf O O Hf O Hf Hf Hf O O O Hf O O O O Hf O O O O O Pr P O O O P O O O P P P O O P O O O O O O O Pr", "tags": "11101010011010101100010010001110100001111110111101101010100001010011101011112111111121212122222122121222122212212221111121112221112222112212212111111111111111111111111111", "positions_angstrom": [[0.488, 7.012, 13.659], [7.22, 9.753, 10.245], [3.242, 6.974, 10.27], [6.634, 8.382, 7.398], [8.118, 0.699, 14.008], [3.826, 2.789, 8.712], [8.765, 10.151, 10.371], [9.465, 2.589, 8.165], [0.504, 2.255, 7.701], [0.487, 5.312, 10.031], [0.319, 7.723, 10.917], [0.215, 10.23, 7.659], [6.485, 8.491, 11.477], [9.564, 5.928, 5.978], [6.262, 0.461, 10.656], [0.152, 10.073, 6.024], [10.08, 1.427, 12.042], [5.041, 3.901, 10.799], [8.408, 1.641, 5.729], [4.251, 2.934, 7.173], [5.741, 6.997, 7.399], [4.707, 10.141, 12.584], [5.97, 5.375, 7.32], [7.142, 5.053, 6.257], [6.805, 5.882, 11.183], [5.689, 0.572, 5.991], [8.088, 7.968, 6.854], [10.138, 7.206, 8.288], [9.889, 0.962, 10.585], [2.569, 6.04, 11.424], [5.742, 5.195, 10.169], [8.391, 1.663, 7.363], [3.792, 2.985, 10.306], [6.766, 9.087, 8.84], [2.854, 0.858, 6.036], [1.548, 0.157, 5.364], [4.211, 0.313, 5.321], [0.871, 0.69, 9.854], [0.571, 6.88, 9.563], [9.847, 3.209, 14.309], [4.58, 6.239, 9.755], [5.954, 1.875, 12.934], [2.342, 3.551, 10.653], [4.683, 4.481, 6.873], [0.399, 6.249, 15.069], [4.778, 8.682, 11.989], [1.178, 4.835, 14.886], [9.245, 2.195, 9.698], [3.076, 2.492, 6.111], [6.818, 1.512, 14.266], [2.127, 7.187, 9.121], [6.43, 4.784, 8.756], [8.762, 7.354, 12.305], [9.149, 4.119, 7.769], [7.235, 7.061, 12.19], [2.651, 0.53, 7.646], [3.792, 8.435, 10.753], [9.586, 7.378, 6.755], [9.504, 0.503, 5.33], [8.792, 3.213, 5.33], [6.974, 1.133, 5.14], [3.983, 1.603, 11.087], [6.045, 9.573, 6.485], [5.248, 0.976, 11.832], [5.433, 1.809, 7.027], [8.686, 4.574, 6.275], [10.483, 9.398, 12.899], [10.306, 7.92, 12.464], [1.51, 4.802, 11.201], [1.196, 0.878, 8.28], [6.885, 2.873, 15.135], [10.424, 8.464, 5.858], [8.159, 2.601, 21.161], [4.808, 7.144, 15.47], [1.539, 2.821, 21.168], [8.335, 6.546, 19.443], [10.17, 1.311, 23.045], [3.477, 4.54, 20.969], [4.879, 8.419, 21.113], [4.19, 4.884, 19.028], [4.863, 1.58, 19.376], [10.42, 4.22, 20.617], [10.149, 9.231, 20.738], [6.79, 9.167, 20.779], [6.67, 5.09, 24.433], [1.728, 5.272, 20.306], [4.922, 9.042, 24.798], [3.065, 2.741, 18.634], [4.922, 7.674, 23.328], [6.604, 6.899, 13.671], [3.166, 3.84, 22.848], [6.67, 6.558, 23.039], [10.174, 3.84, 22.851], [10.17, 5.089, 24.436], [3.168, 1.311, 23.042], [8.225, 1.418, 19.565], [4.918, 3.793, 24.798], [1.423, 9.039, 24.8], [6.973, 8.071, 19.197], [10.169, 6.559, 23.043], [3.406, 0.356, 19.903], [1.422, 3.792, 24.81], [1.42, 0.982, 24.86], [8.42, 0.985, 24.859], [10.125, 9.625, 16.392], [8.417, 6.237, 24.857], [6.677, 3.838, 22.85], [4.921, 0.983, 24.852], [5.122, 5.44, 21.343], [4.921, 2.424, 23.327], [6.678, 9.087, 22.844], [1.501, 1.518, 19.579], [1.42, 7.674, 23.325], [1.419, 6.235, 24.857], [8.421, 7.676, 23.326], [1.411, 6.566, 18.382], [4.82, 2.826, 21.044], [7.368, 1.174, 17.257], [6.764, 5.436, 19.047], [1.322, 7.956, 21.206], [10.17, 10.336, 24.431], [3.001, 8.959, 20.599], [1.144, 0.014, 20.786], [6.638, 2.841, 19.032], [3.172, 6.56, 23.043], [6.673, 10.339, 24.43], [10.172, 9.088, 22.844], [8.498, 10.44, 21.008], [6.724, 3.484, 16.915], [8.55, 7.849, 21.134], [1.42, 2.426, 23.334], [8.422, 2.428, 23.332], [3.17, 10.335, 24.429], [8.426, 3.794, 24.809], [10.175, 2.547, 19.392], [8.526, 5.097, 20.914], [3.169, 5.088, 24.434], [6.674, 1.31, 23.04], [6.344, 0.383, 19.857], [4.922, 6.236, 24.86], [8.424, 9.042, 24.801], [6.669, 4.201, 20.716], [3.17, 9.087, 22.843], [3.021, 7.727, 18.955], [6.848, 5.477, 16.16], [4.62, 3.799, 16.898], [5.884, 0.516, 15.256], [10.347, 0.745, 14.175], [0.045, 9.8, 17.788], [9.252, 5.919, 15.237], [1.717, 2.517, 14.006], [9.486, 10.382, 18.805], [5.072, 6.554, 14.093], [6.129, 9.372, 17.113], [8.649, 4.272, 17.124], [2.309, 4.869, 17.447], [6.13, 0.327, 16.767], [3.517, 4.086, 17.898], [0.732, 3.641, 13.941], [8.484, 6.846, 17.391], [0.707, 4.379, 12.52], [8.366, 5.645, 16.459], [4.709, 5.175, 13.792], [4.382, 7.583, 13.072], [0.921, 6.877, 16.466], [10.201, 5.74, 19.133], [4.93, 1.06, 17.446], [1.251, 0.258, 17.95], [0.306, 8.481, 18.687], [5.42, 7.188, 17.676]]}, "structure_after_r2SCAN": {"cell_angstrom": [10.5, 10.5, 30.0], "elements": "O Si Si Si O O O Si O O O O O O O Si O O Si Si O O Si O O Si O O Si O Si O Si O Si O O O Si O O O O O Si Si O O O Si O O O O Si O O Si O O O O O Si O Si O Si Si Si O O O O O Hf O Hf O O Hf Hf Hf Hf Hf O O O Hf O O O O Hf O Hf O O O O O O O O O O O O O Hf O Hf Hf O Hf Hf O O O O Hf Hf O O O Hf O O Hf O Hf Hf Hf O O O Hf O O O O Hf O O O O O Pr P O O O P O O O P P P O O P O O O O O O O Pr", "tags": "11101010011010101100010010001110100001111110111101101010100001010011101011112111111121212122222122121222122212212221111121112221112222112212212111111111111111111111111111", "positions_angstrom": [[0.553, 7.12, 13.531], [7.229, 9.794, 10.214], [3.268, 7.008, 10.244], [6.634, 8.382, 7.398], [8.192, 0.794, 13.986], [3.826, 2.789, 8.712], [8.766, 10.198, 10.388], [9.465, 2.589, 8.165], [0.504, 2.255, 7.701], [0.488, 5.38, 10.057], [0.402, 7.851, 10.84], [0.215, 10.23, 7.659], [6.508, 8.539, 11.432], [9.564, 5.928, 5.978], [6.254, 0.493, 10.619], [0.152, 10.073, 6.024], [10.128, 1.582, 11.996], [5.031, 3.938, 10.808], [8.408, 1.641, 5.729], [4.251, 2.934, 7.173], [5.741, 6.997, 7.399], [4.744, 10.171, 12.575], [5.97, 5.375, 7.32], [7.142, 5.053, 6.257], [6.814, 5.916, 11.182], [5.689, 0.572, 5.991], [8.088, 7.968, 6.854], [10.138, 7.206, 8.288], [9.899, 1.008, 10.58], [2.598, 6.09, 11.412], [5.756, 5.214, 10.166], [8.391, 1.663, 7.363], [3.788, 3.016, 10.3], [6.766, 9.087, 8.84], [2.854, 0.858, 6.036], [1.548, 0.157, 5.364], [4.211, 0.313, 5.321], [0.873, 0.702, 9.854], [0.609, 6.924, 9.532], [9.908, 3.329, 14.361], [4.613, 6.278, 9.756], [5.986, 1.912, 12.898], [2.343, 3.596, 10.647], [4.683, 4.481, 6.873], [0.454, 6.43, 14.969], [4.807, 8.724, 11.945], [1.222, 5.001, 14.87], [9.227, 2.213, 9.692], [3.076, 2.492, 6.111], [6.897, 1.615, 14.207], [2.169, 7.182, 9.074], [6.43, 4.784, 8.756], [8.818, 7.408, 12.164], [9.149, 4.119, 7.769], [7.285, 7.124, 12.131], [2.651, 0.53, 7.646], [3.799, 8.478, 10.732], [9.586, 7.378, 6.755], [9.504, 0.503, 5.33], [8.792, 3.213, 5.33], [6.974, 1.133, 5.14], [3.976, 1.638, 11.098], [6.045, 9.573, 6.485], [5.256, 1.01, 11.807], [5.433, 1.809, 7.027], [8.686, 4.574, 6.275], [10.45, 9.5, 12.846], [10.337, 8.036, 12.36], [1.53, 4.859, 11.197], [1.196, 0.878, 8.28], [6.921, 3.006, 15.049], [10.424, 8.464, 5.858], [8.375, 3.116, 20.995], [5.004, 7.56, 15.44], [1.686, 3.254, 21.014], [8.44, 7.026, 19.265], [10.306, 1.806, 22.878], [3.501, 4.843, 20.719], [5.02, 8.884, 20.899], [4.088, 5.691, 18.791], [5.022, 2.046, 19.261], [10.463, 4.652, 20.465], [10.281, 9.701, 20.58], [6.933, 9.637, 20.596], [6.806, 5.585, 24.266], [1.759, 5.719, 20.268], [5.058, 9.537, 24.631], [3.282, 3.395, 18.744], [5.058, 8.169, 23.16], [6.715, 7.033, 13.641], [3.302, 4.334, 22.68], [6.806, 7.052, 22.872], [10.31, 4.334, 22.684], [10.306, 5.583, 24.269], [3.304, 1.805, 22.875], [8.376, 1.878, 19.411], [5.053, 4.287, 24.631], [1.559, 9.533, 24.632], [7.203, 8.639, 18.95], [10.305, 7.053, 22.876], [3.53, 0.824, 19.646], [1.558, 4.286, 24.643], [1.555, 1.476, 24.693], [8.556, 1.48, 24.692], [10.231, 10.002, 16.275], [8.552, 6.731, 24.69], [6.813, 4.332, 22.683], [5.057, 1.478, 24.685], [5.141, 5.771, 21.158], [5.057, 2.919, 23.16], [6.814, 9.582, 22.677], [1.632, 1.964, 19.406], [1.555, 8.168, 23.158], [1.555, 6.73, 24.69], [8.557, 8.17, 23.158], [1.475, 6.981, 18.235], [4.982, 3.205, 20.926], [7.491, 1.321, 17.291], [6.778, 6.021, 19.006], [1.461, 8.447, 21.046], [10.306, 10.83, 24.264], [3.124, 9.439, 20.397], [1.296, 0.482, 20.625], [6.766, 3.344, 18.899], [3.308, 7.054, 22.876], [6.808, 10.833, 24.262], [10.308, 9.582, 22.676], [8.649, 10.927, 20.862], [6.633, 3.801, 16.733], [8.676, 8.334, 20.974], [1.555, 2.921, 23.167], [8.558, 2.923, 23.165], [3.305, 10.83, 24.262], [8.561, 4.288, 24.642], [10.324, 2.981, 19.226], [8.619, 5.611, 20.775], [3.305, 5.582, 24.267], [6.81, 1.804, 22.873], [6.478, 0.912, 19.853], [5.058, 6.73, 24.693], [8.56, 9.536, 24.634], [6.778, 4.695, 20.575], [3.305, 9.582, 22.675], [3.078, 8.242, 18.762], [6.888, 5.767, 16.051], [4.594, 4.42, 16.765], [6.002, 0.628, 15.277], [10.436, 0.891, 14.078], [0.171, 10.225, 17.656], [9.316, 6.088, 15.151], [1.781, 2.657, 14.037], [9.654, 10.849, 18.679], [5.207, 6.758, 14.16], [5.551, 10.048, 17.468], [8.617, 4.537, 17.085], [2.166, 5.155, 17.374], [6.119, 0.763, 16.795], [3.528, 4.676, 17.779], [0.782, 3.77, 13.962], [8.557, 7.148, 17.217], [0.734, 4.46, 12.531], [8.4, 5.891, 16.367], [4.811, 5.362, 14.093], [4.464, 7.6, 13.019], [0.972, 7.187, 16.317], [10.286, 6.151, 18.973], [5.195, 2.002, 17.199], [1.401, 0.65, 17.798], [0.381, 8.892, 18.55], [5.406, 7.662, 17.689]]}, "notes_on_the_results": {"known_limit": "Where our DFT code holds a lanthanide's 4f shell in the core, it uses pslibrary's PAW files with an added f projector. That projector was set by agreement with VASP, so a repeat in VASP isn't wholly independent. "}, "run_times": ["melt and quench of 2 cells with the learned potential PET-MAD, 64 runs (170 atoms): 2,153 to 7,219 s each on 4 vCPUs (AMD EPYC, Intel Xeon).", "r²SCAN relaxation in our DFT code, 128 runs (170 atoms): 154 to 1,458 s each on 16 vCPUs (AMD EPYC, Intel Xeon).", "HSE06 single point in our DFT code, 4 runs (170 atoms): 589 to 889 s each on 16 vCPUs (AMD EPYC, Intel Xeon)."]}